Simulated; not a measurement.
{"material": "bilayer LuTe₃", "family": "van der Waals bilayers", "design": {"layer": "LuTe3"}, "joint": "bilayer LuTe₃", "method": "Two layers in vacuum, at 0 K, with their atoms and lattice relaxed in r²SCAN+rVV10 (PAW, 500 eV, and 700 eV for the lattice). They are also pressed up to 1.2 Å closer and relaxed again, and the lower minimum is kept. Stiffnesses are those between the layers' centres of mass, with each plane of atoms free to move as a whole, and that for shear is the mean of two directions. The parted layers keep the joint's lattice. Where a crystal has two unlike gaps that alternate, only one is calculated. Band gaps are found on a k-mesh, where any spin–orbit shift is r²SCAN's, and any shift to HSE06 is interpolated from a mesh that may be coarser. Energies and forces have no spin–orbit coupling or dipole correction. No other stacking, magnetic order or charge-density wave is sought.", "check_against_measurements": {"summary": "Against the shear modes of few-layer graphene, hBN and 18 stacks of chalcogenides, measured by Raman scattering or pump and probe, the mean shear stiffness was 38% off in a change between two of them, and it met the check's bar only without Bi₂Te₃ (Zhao et al., 2014), which had been set aside beforehand. It was too low in every case, and by 26 to 62% in the tellurides, among them MnBi₂Te₄ (Bartram et al., 2022), the only magnet or ternary, and one crystal's softer direction was threefold off (Froehlicher et al., 2017). Against breathing modes the normal stiffness was too low in 17 of 20 crystals, and most of its error is from Bi₂Te₃ and MnBi₂Te₄, whose measurements others contradict. The gap was 0.15 Å wider on average than 26 bulk crystals' (Crystallography Open Database), or 0.08 Å without the four whose outermost atoms are pnictogens. The work of separation missed its bar, and at 0.19 J/m² off in a change did no better than predicting none.", "properties": {"shear stiffness": {"bar": "met", "least_change_taken_as_resolved": "40%"}, "normal stiffness": {"bar": "missed, with an error in a change of 76% on all 20 crystals, against a bar of 28%, and 104% for predicting no change", "least_change_taken_as_resolved": "80%"}, "gap between the layers": {"bar": "missed, with an error in a change of 0.33 Å, against a bar of 0.15, and 0.64 for predicting no change", "least_change_taken_as_resolved": "0.35 Å"}}, "failed": {"work of separation": "an error in a change of 0.19 J/m², against a bar of 0.10 and 0.19 for predicting no change"}}, "start": "The layers began as they lie in a library's structure of the crystal, which a learned potential had relaxed. Their gap began at 4.13 Å. Once relaxed, they were pressed 1.2 Å closer and relaxed again, which led to the same energy, within 0.002 J/m².", "spins": "The calculation has no spin polarisation.", "k_mesh": [13, 13], "values": {"normal_stiffness_GPa_per_nm": 54.7, "breathing_mode_per_cm": 17.3, "breathing_mode_share_of_rigid_motion": 0.98, "shear_stiffness_GPa_per_nm": 14.3, "shear_modes_per_cm": [8.8, 8.8], "gap_between_outermost_nuclei_angstrom": 3.732, "nearest_atoms": "Te–Te", "nearest_distance_angstrom": 4.3, "work_of_separation_J_per_m2": 0.385, "rigid_pull_angstrom_and_J_per_m2": [[-0.353, 0.0625], [-0.173, 0.0125], [0.007, 0.0], [0.187, 0.0102], [0.367, 0.0329], [0.547, 0.0619], [0.727, 0.093], [0.907, 0.1237], [1.087, 0.1525]], "one_layer_as_it_lies_in_the_joint": {"method": "r²SCAN+rVV10 without spin–orbit coupling", "band_gap_eV": 0}, "bilayer": {"method": "r²SCAN+rVV10 without spin–orbit coupling", "band_gap_eV": 0}}, "structure_before_relaxing": {"lattice_angstrom": [[4.3313, 0.0, 0.0], [0.0, 4.3352, 0.0], [0.0, 0.0, 37.8]], "symbols": ["Lu", "Te", "Te", "Te", "Te", "Lu", "Te", "Te", "Lu", "Te", "Te", "Te", "Te", "Lu", "Te", "Te"], "positions_angstrom": [[2.166, 1.084, 10.355], [2.166, 3.251, 7.93], [2.166, 1.084, 13.488], [0.0, 1.084, 7.928], [0.0, 3.251, 11.274], [0.0, 3.251, 14.406], [2.166, 3.251, 16.833], [0.0, 1.084, 16.832], [0.0, 1.084, 23.394], [0.0, 3.251, 20.968], [0.0, 1.084, 26.526], [2.166, 1.084, 20.967], [2.166, 3.251, 24.312], [2.166, 3.251, 27.445], [0.0, 3.251, 29.872], [2.166, 1.084, 29.87]], "layer": [0, 0, 0, 0, 0, 0, 0, 0, 1, 1, 1, 1, 1, 1, 1, 1]}, "structure": {"lattice_angstrom": [[4.2853, 0.0, 0.0], [0.0, 4.2852, 0.0], [0.0, 0.0, 37.8]], "symbols": ["Lu", "Te", "Te", "Te", "Te", "Lu", "Te", "Te", "Lu", "Te", "Te", "Te", "Te", "Lu", "Te", "Te"], "positions_angstrom": [[2.143, 1.071, 10.553], [2.143, 3.214, 8.09], [2.143, 1.071, 13.665], [0.0, 1.071, 8.09], [0.0, 3.214, 11.451], [0.0, 3.214, 14.563], [2.143, 3.214, 17.029], [0.0, 1.071, 17.031], [0.0, 1.071, 23.23], [0.0, 3.214, 20.762], [0.0, 1.071, 26.342], [2.143, 1.071, 20.764], [2.143, 3.214, 24.128], [2.143, 3.214, 27.24], [0.0, 3.214, 29.703], [2.143, 1.071, 29.703]], "layer": [0, 0, 0, 0, 0, 0, 0, 0, 1, 1, 1, 1, 1, 1, 1, 1]}, "run_times": ["r²SCAN+rVV10 relaxation of the lattice in the DFT code, 2 runs (16 atoms): 195 to 367 s each on 16 vCPUs (AMD EPYC).", "r²SCAN+rVV10 relaxation, 3 runs (8 to 16 atoms): 38 to 72 s each on 16 vCPUs (AMD EPYC).", "r²SCAN+rVV10 single points, 9 runs (16 atoms): 162 to 745 s each on 16 vCPUs (AMD EPYC).", "r²SCAN+rVV10 band edges, 2 runs (8 to 16 atoms): 50 to 82 s each on 16 vCPUs (Intel Xeon)."]}